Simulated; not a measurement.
{"formula": "RbCaRuCl6", "space_group": "P312", "property": "effective masses", "method": {"name": "r²SCAN+rVV10 without spin–orbit coupling or phonons, as the bare bands' conductivity masses, averaged over each edge's carriers at 300 K", "program": "The DFT code and BoltzTraP2 26.3.1"}, "notes": ["A carrier's mass is the harmonic mean over directions.", "The distance to the next band is the least at one k-point, among the states within 0.1 eV of the edge.", "The masses are averaged over magnetic domains.", "The moments are held in their order, which a real crystal may have lost at 300 K. Another order, even of nearly the same energy, can halve or double a heavy mass.", "Values are capped at 50 mₑ. A heavier mass is only rough, and the interpolation's noise can make it far too light.", "The remaining notes are on the crystal's structure and ground state.", "Without a U, the gap in r²SCAN+rVV10 of a compound with moments on an open d shell can be several times too narrow.", "r²SCAN+rVV10 can choose the wrong magnetic order, or give one to a crystal that really has none."], "caution": "Some of these results are doubtful; see the notes after them.", "values": {"electron_mass_mₑ": 50, "electron_masses_by_direction_mₑ": {"in the ab plane": 34, "along c": "over 50"}, "electron_density_of_states_mass_mₑ": 14, "effective_density_of_conduction_states_at_300_K_per_cm3": 1.3e+21, "distance_to_the_next_conduction_band_of_its_spin_eV": 1.27, "hole_mass_mₑ": 20, "hole_masses_by_direction_mₑ": {"in the ab plane": 14, "along c": "over 50"}, "hole_density_of_states_mass_mₑ": 16, "effective_density_of_valence_states_at_300_K_per_cm3": 1.5e+21, "distance_to_the_next_valence_band_of_its_spin_eV": 0.0}, "structure": {"cell": {"a": 6.63, "c": 7.112}, "sites": [["Rb", "1a", 0, 0, 0], ["Ca", "1d", "1/3", "2/3", 0.5], ["Ru", "1f", "2/3", "1/3", 0.5], ["Cl", "6l", 0.3782, 0.0389, 0.6953]], "relaxed_in": "r²SCAN+rVV10", "starting_structure": "a calculated one from the Alexandria database"}, "ground_state": {"method": "r²SCAN+rVV10", "program": "dft", "energy_above_hull_meV_per_atom": 69, "magnetic_order": "antiferromagnetic", "kind_of_order_is_decided_in_this_method": false}, "notes_on_the_results": {"notes": ["Electrons: 33.7 mₑ in the ab plane and 1200 along c, with a harmonic mean of 49.9. Their density-of-states mass, with all bands and valleys, is 14.1 mₑ. At the edge's own wavevector, the next band of its spin lies 1.40 eV higher. Among the states within 0.1 eV of the edge, that vertical distance falls to about 1.27 eV.", "Holes: 14.2 mₑ in the ab plane and 100 along c, with a harmonic mean of 19.9. Their density-of-states mass, with all bands and valleys, is 15.5 mₑ. At the edge's own wavevector, the next band of its spin lies 0.11 eV lower. Among the states within 0.1 eV of the edge, that vertical distance falls to zero.", "The gap of these bands, 0.69 eV, is well under HSE06's, 2.22, so their edges may be other states than the real ones, or have other shapes.", "The magnetic cell is twice as large as the crystal's primitive cell. That folds the bands, so the next band can be the same one, brought from another wavevector.", "The remaining notes are on the crystal's structure and ground state.", "The magnetic order is undecided, since the lowest states are too close to rank with confidence.", "The gap depends on the order: in r²SCAN+rVV10 and on the same k-points, another state, with a net moment of 1.0 μB per formula unit, has a gap that is 0.15 eV narrower.", "The ground state leaves out spin–orbit coupling, which is strong on Ru, and can change or remove the moments, and with them the order and any gap."], "on_the_method": {"known_error": "We have no test on magnets or on bands as narrow as its electrons' and holes', whose masses depend strongly on the functional, and whose real carriers often hop as small polarons."}}, "run_times": {"this_property": ["r²SCAN+rVV10 single point with band energies, 4 runs (18 atoms, 96 k-points, spin-polarised): from 38 s (bands at 39 k-points) to 2.8 min (bands at 320 k-points) on 16 vCPUs (Intel Xeon), summing to 7.6 min.", "BoltzTraP2, band interpolation and Boltzmann transport (18 atoms, 10 bands, 74 irreducible k-points): 4 s on 4 vCPUs (Intel Xeon).", "Together these used 2.0 vCPU-hours."]}}